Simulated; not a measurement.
{"formula": "KNO3", "space_group": "R3m", "property": "lattice thermal conductivity", "of": {"temperature_K": 600}, "method": {"name": "the phonons' Boltzmann equation with three-phonon, four-phonon and isotope scattering, and wave-like tunnelling between branches, on forces from r²SCAN", "program": "The DFT code, phono3py 4.13 and FourPhonon 1.3, with our own scripts for the force constants", "known_error": "In our tests near 300 K, some in PBEsol, crystals that were too anharmonic for this method or had imaginary modes came out at 0.3 to 4 times the measured value."}, "notes": ["Wavevectors q are in the reciprocal axes of the conventional cell.", "The remaining notes are on the crystal's structure and ground state.", "The gap in r²SCAN is typically 20 to 30% too narrow, by our tests."], "caution": "Some of these results are doubtful; see the notes after them.", "structure": {"cell": {"a": 5.446, "c": 8.827}, "sites": [["K", "3a", 0, 0, 0], ["N", "3a", 0, 0, 0.4362], ["O", "9b", 0.1329, 0.8671, 0.4348]], "relaxed_in": "r²SCAN", "starting_structure": "a measured one from the Crystallography Open Database"}, "values": {"conductivity_W_per_m_K": null}, "ground_state": {"method": "r²SCAN", "program": "dft", "energy_above_hull_meV_per_atom": 0, "magnetic_order": "none"}, "notes_on_the_results": {"notes": ["The conductivity isn't settled, since the calculation gives its phonons a mean width of 69.1% of their frequencies, counting none as over 100%, which is too wide for the method, whose limit is 8%. That width may be the method's error, since the crystal has stiff bonds, with phonons up to 1459 cm⁻¹, and where such bonds swing, as in a molecular ion, this method can overstate four-phonon scattering. Without four-phonon scattering, whose calculated rates are unsure once they are so high, the mean width would be 6.5%. The fitted force constants give no imaginary phonon.", "The solution itself came to 1.50 W/(m K), as a mean over directions. That and the figures below may be far off, and count as no values. In our tests, crystals that were too anharmonic mostly came out at 0.4 to 0.9 times their measured conductivities, but CuI at 4 times. The force constants were fitted to the forces in 166 randomly displaced supercells, with Born charges found by perturbation theory with r²SCAN.", "By direction, the solution came to 2.17 W/(m K) in the plane of a and b, and 0.17 along c.", "The heat capacity is 2.31 MJ/(m³ K). In displacements as large as classical thermal motion's, the cubic forces are 19% of the harmonic ones. The strongest bonds set that figure, which says little of a loosely held atom. Over all the modes, most of which carry little heat, the phonons' widths are on average 69.1% of their frequencies, and would be 6.5% without four-phonon scattering. Four-phonon collisions make 62% of the scattering of those that carry the heat.", "Half of the heat is carried by phonons below 44 cm⁻¹, and nine tenths below 90, in a spectrum that reaches 1459 and whose widest gap runs from 201 to 722. Half is carried by free paths of over 1.3 nm, in modes that hold 0.85% of the heat capacity. Half is carried by phonons that are faster than 2.7 km/s, and half by those that live longer than 0.50 ps. These medians follow whichever modes still carry the heat, so more scattering can raise them. Those figures are of the mean over directions. In the worst one, half of the heat is carried by modes that hold 0.53% of the heat capacity, and the carriers' velocities have a median component that way of 1.5 km/s, and their lifetimes a median of 0.52 ps. In the best, those are 0.43%, 2.4 km/s and 0.44 ps.", "By frequency, in steps of 20 cm⁻¹ from zero, the shares of the heat are 15, 30, 25, 17, 7 and 2%, with 4% above 120. By branch, counted from the lowest at each wavevector, the first 6 carry 19, 33, 42, 1, 0 and 0%, and the other 9 together 4%.", "These are the 8 modes with the largest shares of the heat on this mesh of 2,541 wavevectors, each with its number of equivalent wavevectors, its frequency, speed and lifetime, and their joint share: branch 3 at q = (1/11, 0, 0), ×6, 31 cm⁻¹, 4.8 km/s, 1.7 ps, 6.5%; branch 3 at q = (1/11, 0, 1/7), ×6, 29 cm⁻¹, 4.1 km/s, 1.9 ps, 4.5%; branch 3 at q = (0, 0, 1/7), ×2, 13 cm⁻¹, 2.5 km/s, 11 ps, 3.5%; branch 2 at q = (1/11, 0, 0), ×6, 17 cm⁻¹, 2.9 km/s, 2.2 ps, 3.2%; branch 3 at q = (0, 1/11, 1/7), ×6, 36 cm⁻¹, 4.6 km/s, 0.77 ps, 2.3%; branch 3 at q = (1/11, 1/11, 1/7), ×12, 53 cm⁻¹, 4.3 km/s, 0.52 ps, 2.2%; branch 2 at q = (0, 1/11, 1/7), ×6, 11 cm⁻¹, 2.6 km/s, 2.2 ps, 2.1%; branch 3 at q = (1/11, 1/11, 0), ×6, 50 cm⁻¹, 4.3 km/s, 0.87 ps, 2.0%. The modes nearest Γ also stand for the longer waves that the mesh misses, so their shares, and those of the lowest frequencies, depend on the mesh. The four-phonon rates are sampled at random, so the lifetime and share of a mode that is scattered mostly that way can be far off.", "It would be the same with one isotope of each element, and the same by relaxation times. Tunnelling between modes gives 90% of it, or 1.4 W/(m K), which is left out of the shares of the heat above. In grains of 100 nm, whose walls scatter every phonon, it is 1.50 W/(m K), or 100% as much. That includes 1.4 W/(m K) of tunnelling, which was calculated again with the walls' scattering added to the modes' widths. Of the heat in those grains, tunnelling aside, half is carried below 47 cm⁻¹ and nine tenths below 93, and the lowest three branches carry 94%. With tunnelling, the conductivity within such a grain is 2.16 W/(m K) along a, 2.16 along b and 0.16 along c. Tunnelling isn't calculated again for the mean value with one isotope of each element, but is held at 1.4 W/(m K). No value is given without four-phonon scattering, since it came out over three times as high or unphysical, as can happen where a mode has almost no three-phonon decay on the mesh.", "By the fitted force constants, the lowest optical mode at Γ is 124 cm⁻¹, moving the atoms mostly perpendicular to c, with 100% of its kinetic energy on O; and the lowest mode of the waves that double the cell, at q = (0, 1/2, 1), is 58 cm⁻¹, moving the atoms mostly perpendicular to c, with 51% of its kinetic energy on O, 34% on K and 15% on N. A mode can be low because its atoms are heavy, so these shares needn't show which atom is held most loosely.", "At 600 K its phonons are strongly damped. Heat then also shifts their frequencies, which is left out, and can change the value by a third or more. The widths and the four-phonon share may be too high, and the conductivity too low, since the crystal has stiff bonds, with phonons up to 1459 cm⁻¹, and where such bonds swing, as in a molecular ion, this method can overstate four-phonon scattering.", "A separate calculation of its harmonic spectrum, by frozen waves, found no imaginary mode at its own wavevectors."]}, "run_times": {"this_property": ["Drawing of randomly displaced supercells: 1 s on 4 vCPUs (AMD EPYC).", "r²SCAN single point, 170 runs: from 3 s (20 atoms, 2×2×2 k-mesh) to 14 s (30 atoms, 2×2×2 k-mesh) on 4 vCPUs (AMD EPYC), summing to 19 min.", "r²SCAN DFPT permittivity and Born charges with their ground state (5 atoms, 175 k-points, further k-points of its own for the field's response): 10 s on 4 vCPUs (AMD EPYC).", "phono3py and FourPhonon, phonon Boltzmann transport with three-phonon scattering and randomly sampled four-phonon processes, after a fit of force constants to given forces (5 atoms, 2,541 three-phonon q-points): 2.9 min on 16 vCPUs (AMD EPYC).", "Together these used 2.1 vCPU-hours."]}}